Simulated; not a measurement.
{"formula": "Ag3TaTe2Se2", "space_group": "Cmm2", "property": "second-order optical susceptibility", "method": {"name": "r²SCAN perturbation theory to third order, for the electrons at low frequency with the ions held, on the structure from r²SCAN+rVV10", "program": "The DFT code, with our own scripts for the figures over directions", "known_error": "In our tests on CdTe, ZnGeP₂, GaAs and ZnO, whose gaps in r²SCAN are under 1.5 eV, the largest entries were 1.2, 1.2, 1.35 and 3.2 times those measured with infrared light (ZnO's by Zu et al., arXiv:2304.14532), and a smaller entry was far rougher."}, "notes": ["The response has local fields but no excitons, and keeps r²SCAN's own gap, which is about 1.5 eV on its k-mesh, though a mesh can miss the band edges.", "d is half of χ⁽²⁾, in Voigt's notation with x, y and z along a, b and c. Symmetry, and Kleinman's at low frequency, gives the entries that aren't listed, and all change sign in the inverted crystal.", "A powder's d is Kurtz and Perry's root mean square over orientations, which ignores phase matching. The largest d is a size, without its sign.", "The values leave out spin–orbit coupling.", "The remaining notes are on the crystal's structure and ground state.", "r²SCAN+rVV10 puts Cu's and Ag's filled d levels too high, so such a compound's gap is typically 0.6 to 1.1 eV too narrow, and can close."], "structure": {"cell": {"a": 8.58, "b": 9.116, "c": 6.233}, "sites": [["Ag", "2a", 0, 0, 0], ["Ag", "4c", 0.25, 0.25, 0.4907], ["Ta", "2a", 0, 0, 0.4968], ["Te", "4d", 0.26, 0, 0.2484], ["Se", "4e", 0, 0.2191, 0.7258]], "relaxed_in": "r²SCAN+rVV10", "starting_structure": "a calculated one, made by putting other elements into a structure from the Materials Project or the Crystallography Open Database and relaxing it with the learned potential PET-OMat"}, "values": {"powder_d_pm_per_V": 6.6, "largest_d_with_pump_and_harmonic_polarised_alike_pm_per_V": 9.96, "light_polarised_for_that_d": "at θ = 59° from z and φ = 0° from x", "d_pm_per_V": {"d31": -9.8, "d33": 8.54, "d32": 1.24}, "refractive_indices_for_light_polarised": {"along a": 2.473, "along b": 2.454, "along c": 2.41}, "miller_ratio_pm_per_V": 0.053}, "ground_state": {"method": "r²SCAN+rVV10", "program": "dft", "energy_above_hull_meV_per_atom": 73, "magnetic_order": "none"}, "notes_on_the_results": {"notes": ["Miller's ratio is the powder's d over the cube of the mean linear susceptibility. The run bounds its own numerical error at 0.01 pm/V in an entry of d."]}, "run_times": {"this_property": ["r²SCAN DFPT Raman tensors and χ⁽²⁾ with their ground state (8 atoms, 4×4×4 k-mesh, 6×6×6 k-mesh for the density and further k-points of its own for the field's response): 3.9 min on 16 vCPUs (Intel Xeon)."]}}